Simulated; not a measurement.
{"molecule": "Mo(CO)4(CNMe)", "what": "How tetracarbonyl(methyl isocyanide)molybdenum ionises, takes up an electron and breaks into ions, in the gas", "formula": "C6H3MoNO4", "ligands": {"CO": "carbonyl", "CNMe": "methyl isocyanide"}, "about": "Each species is calculated as one molecule in vacuum, in its lowest form found. Molecules are chosen to fill series, and some have never been made.", "series": ["The ions of M(CO)4(CNMe), in the gas", "The ions of Mo(CO)4L (L neutral), in the gas", "The ions of Mo(CO)ₙ(CNMe), in the gas", "Ions by the loss of CO from M(CO)4(CNMe), in the gas", "Ions by the loss of CO from Mo(CO)4L (L neutral), in the gas", "Ions by the loss of CO from Mo(CO)ₙ(CNMe), in the gas", "Ions by the loss of CNMe from M(CO)4(CNMe), in the gas", "Ions by the loss of L from Mo(CO)4L (L neutral), in the gas", "Ions by the loss of CNMe from Mo(CO)ₙ(CNMe), in the gas"], "method": {"program": "PySCF 2.15.1, with density fitting. Our own code converges most of its orbitals, by direct minimisation, moves the atoms, and does some of its sums in a faster order.", "structures": "Relaxed in ωB97X-D3(BJ) and def2-TZVP (def2-SVP on C and H past 12 atoms), with core potentials beyond Kr, and with diffuse s and p functions for an anion. Differences of its forces gave the harmonic vibrations. Hirshfeld's charges and spins rest on spherical, spin-restricted Hartree–Fock atoms in their ground configurations, with fractional fillings.", "search": "A neutral's shapes, conformers and spins were searched with the learned potential OrbMol-v2, and then with DFT. Each ion was relaxed in its likely spins, first in def2-SVP, from the neutral's structure, from forms that the potential proposed and, with up to 8 atoms, from stretched and bent ones. It's the lowest form that any start reached, even if its bonds changed. Other isomers weren't searched for, and may lie lower.", "energies": "Differences of single points on those structures, with all electrons and scalar relativity (X2C), in x2c-TZVPPall with diffuse s, p and d functions (on H, x2c-TZVPall with a diffuse s). Each electronic state is the lowest found in ωB97X-D3(BJ), and the other methods start from it. Open shells are unrestricted, and so is a singlet where that was found to lower it. The main method is ωB97M-V, whose VV10 term is added after convergence, and B2GP-PLYP is a double hybrid. Each species has the spin that is lowest in ωB97M-V, unless all three other functionals put another lower. PBE0, and r²SCAN more so, tend to spread a hole or an extra electron too widely, which makes such ions too stable. An anion counts only if it holds its electron, in ωB97M-V and at its own structure, since the energy of one that doesn't depends on the basis.", "shared_terms": "Every method's value includes the same spin–orbit shift, from two-component X2C with Boettger's screening, in a split-valence basis, with 30% exact and 70% non-collinear Slater exchange, whose spin part is scaled where a transition metal's spin would otherwise change. In tests that scaling itself lowered a state by up to 0.14 eV (2% of an ionisation energy), and which states had it isn't recorded. The shift can also miss much of a degenerate level's lowering, which matters most in small radicals of heavy metals. Adiabatic values and thresholds are for 0 K, with the same unscaled zero-point energies. Vertical ones have none. An affinity is positive where the anion lies below the neutral.", "neutrals_whose_search_was_refined_in_PBE0-D3(BJ)_in_dft": ["Mo(CO)4(CNMe)", "CO", "Mo(CO)4", "CNMe"]}, "checks_against_measurements": ["On 24 measured vertical ionisation energies of transition metals' compounds (d⁰ and d¹⁰ halides and oxides, metallocenes and two carbonyls), ωB97M-V is off by a mean of 0.22 eV (2.3%), which passes the limit of 5% that was set beforehand, as do its trends. Its mean signed error is -0.7%, and its largest is 0.64 eV. Its differences between related molecules are 32% off, and 27 of the 30 that are clearly not zero have the right sign. The other methods' mean errors are PBE0-D3(BJ) 3.5% on 24, r²SCAN-D4 4.2% on 24, B2GP-PLYP-D3(BJ) 4.2% on 24, CCSD(T) 1.6% on 16.", "On 23 measured adiabatic ionisation energies of transition metals' compounds (small oxides, carbonyls, Cp compounds and three monofluorides), ωB97M-V is off by a mean of 0.22 eV (2.9%), which passes the limit of 5% that was set beforehand, as do its trends. It had no case like this one, so this counts as unchecked.", "On 36 measured adiabatic electron affinities of transition metals' compounds (mostly oxides and carbonyls, with only two halides), ωB97M-V is off by a mean of 0.20 eV (9.8%), which passes the limit of 12% that was set beforehand, as do its trends. It had no case like this one, so this counts as unchecked.", "On 14 measured vertical detachment energies (two thirds of them of metal halides' closed-shell anions), ωB97M-V is off by a mean of 0.13 eV (2.7%), but that is too few to judge. It gave no value for 1 more. Its mean signed error is -2.0%, and its largest is 0.22 eV. Its differences between related molecules are 17% off, and 5 of the 5 that are clearly not zero have the right sign. The other methods' mean errors are PBE0-D3(BJ) 11.1% on 14, r²SCAN-D4 15.0% on 14, B2GP-PLYP-D3(BJ) 5.4% on 14, CCSD(T) 1.2% on 14.", "On 16 measured thresholds of dissociative ionisation (of halomethanes, three hydrides and three carbonyls), ωB97M-V is off by a mean of 0.25 eV (2.1%), which passes the limit of 3% that was set beforehand, as do its trends. It had no case like this one, so this counts as unchecked.", "Vertical affinities and the other thresholds have no check of their own."], "check_of_the_search": "120 of these molecules, of up to 25 atoms, were drawn at random and calculated again from other starts, with twice the search. Of 63 main-group ones, 59 kept their ionisation energies and adiabatic affinity within 0.05 eV (about 0.5% of an ionisation energy), and in 1 a value changed by over 0.2 eV or only one search found the ion. Of 57 with a transition metal, 54 kept their ionisation energies and adiabatic affinity within 0.05 eV (about 0.5% of an ionisation energy), and in none a value changed by over 0.2 eV or only one search found the ion.", "check_in_a_second_code": "Psi4 1.11 repeated ωB97M-V's single points for 56 small molecules drawn at random, from its own first guess and with no search for the electronic state. Of 99 adiabatic ionisation energies and affinities, 88 agree within 0.02 eV (about 0.2% of an ionisation energy, or 1% of an affinity), and 9 differ by over 0.1 eV. In 8 of those Psi4's total energies are the higher, as they would be if it stopped in a higher state. The median difference is 0.3 meV. ", "doubts": ["Some of these results are doubtful; see the notes after them."], "ionisation": {"vertical_ionisation_energy": {"eV": {"ωB97M-V": 7.32, "PBE0-D3(BJ)": 7.62, "r²SCAN-D4": 7.72, "B2GP-PLYP-D3(BJ)": 7.71}, "agreement": "They agree on its sign, and span 0.40 eV (5% of ωB97M-V's).", "of_which_eV": {"spin–orbit": -0.01}}, "adiabatic_ionisation_energy": {"eV": {"ωB97M-V": 7.02, "PBE0-D3(BJ)": 7.44, "r²SCAN-D4": 7.6, "B2GP-PLYP-D3(BJ)": 7.56}, "agreement": "They agree on its sign, and span 0.58 eV (8% of ωB97M-V's).", "of_which_eV": {"zero-point": -0.03, "spin–orbit": 0.0}}, "the_ion's_relaxation_from_the_neutral's_structure_in_ωB97M-V_eV": -0.28, "the_orbital_that_is_emptied_in_ωB97M-V": {"percent_on": {"Mo 4d": 68, "O 2p": 16, "C 2p": 10, "N 2p": 4}, "rms_radius_Å": 1.8, "without_that_electron_it_is_a": "doublet"}}, "attachment": {"vertical_electron_affinity": {"eV": {"ωB97M-V": 1.03, "PBE0-D3(BJ)": 1.21, "r²SCAN-D4": 1.29, "B2GP-PLYP-D3(BJ)": 1.17}, "agreement": "They agree on its sign, and span 0.26 eV (25% of ωB97M-V's).", "of_which_eV": {"spin–orbit": 0.0}}, "adiabatic_electron_affinity": {"eV": {"ωB97M-V": 1.27, "PBE0-D3(BJ)": 1.51, "r²SCAN-D4": 1.68, "B2GP-PLYP-D3(BJ)": 1.46}, "agreement": "They agree on its sign, and span 0.41 eV (32% of ωB97M-V's).", "of_which_eV": {"zero-point": 0.05, "spin–orbit": 0.0}}, "anion's_vertical_detachment_energy": {"eV": {"ωB97M-V": 1.8, "PBE0-D3(BJ)": 1.97, "r²SCAN-D4": 2.03, "B2GP-PLYP-D3(BJ)": 1.89}, "agreement": "They agree on its sign, and span 0.23 eV (13% of ωB97M-V's).", "of_which_eV": {"spin–orbit": 0.0}}, "the_ion's_relaxation_from_the_neutral's_structure_in_ωB97M-V_eV": -0.19, "the_extra_electron's_orbital_in_the_relaxed_anion_in_ωB97M-V": {"percent_on": {"C 2p": 49, "Mo 4d": 20, "O 2p": 12, "N 2p": 5, "beyond the free atoms' filled and partly filled shells": 6}, "rms_radius_Å": 2.3, "without_that_electron_it_is_a": "singlet"}}, "breaking": {"a_threshold_is": "The least energy that an electron has to bring, for two parts at rest in their lowest forms. An ion can appear later than that, since no barrier or rate of breaking is calculated, and attachment happens only at the molecule's resonances, which aren't calculated either. A negative threshold means that the step gives out energy. To break a bond into neutrals or an ion pair, an electron usually has to excite the molecule first, which can take several eV more than the energy given. Only the breaks that are listed were calculated, and another, such as one within a ligand or the loss of H2 or HX, may need less.", "breaks": [{"parts": [{"species": "Mo(CO)3(CNMe)", "name": "tricarbonyl(methyl isocyanide)molybdenum", "spins": {"Mo(CO)3(CNMe)": "singlet", "Mo(CO)3(CNMe)⁺": "doublet", "Mo(CO)3(CNMe)⁻": "doublet"}, "in_ωB97M-V_eV": {"adiabatic ionisation energy": 6.89, "adiabatic electron affinity": 1.05}}, {"species": "CO", "name": "carbon monoxide", "spins": {"CO": "singlet", "CO⁺": "doublet"}, "in_ωB97M-V_eV": {"adiabatic ionisation energy": 14.21}, "notes": ["No form of CO⁻ was found that holds its electron and lies less than 1 eV above CO, in ωB97X-D3(BJ) and without zero-point energy."]}], "thresholds": [{"bond dissociation energy at 0 K": "Mo(CO)4(CNMe) → Mo(CO)3(CNMe) + CO", "eV": {"ωB97M-V": 1.5, "PBE0-D3(BJ)": 1.7, "r²SCAN-D4": 1.73, "B2GP-PLYP-D3(BJ)": 1.68}, "agreement": "They agree on its sign, and span 0.23 eV (15% of ωB97M-V's).", "of_which_eV": {"zero-point": -0.09, "spin–orbit": 0.0}}, {"dissociative ionisation": "e⁻ + Mo(CO)4(CNMe) → Mo(CO)3(CNMe)⁺ + CO + 2 e⁻", "eV": {"ωB97M-V": 8.39, "PBE0-D3(BJ)": 8.97, "r²SCAN-D4": 9.15, "B2GP-PLYP-D3(BJ)": 9.09}, "agreement": "They agree on its sign, and span 0.76 eV (9% of ωB97M-V's).", "of_which_eV": {"zero-point": -0.1, "spin–orbit": 0.0}, "dissociation_energy_of_Mo(CO)4(CNMe)⁺_into_these_in_ωB97M-V_eV": 1.37}, {"dissociative ionisation": "e⁻ + Mo(CO)4(CNMe) → Mo(CO)3(CNMe) + CO⁺ + 2 e⁻", "eV": {"ωB97M-V": 15.71, "PBE0-D3(BJ)": 15.68, "r²SCAN-D4": 15.56, "B2GP-PLYP-D3(BJ)": 15.7}, "agreement": "They agree on its sign, and span 0.15 eV (1% of ωB97M-V's).", "of_which_eV": {"zero-point": -0.08, "spin–orbit": 0.0}, "dissociation_energy_of_Mo(CO)4(CNMe)⁺_into_these_in_ωB97M-V_eV": 8.7}, {"dissociative attachment": "e⁻ + Mo(CO)4(CNMe) → Mo(CO)3(CNMe)⁻ + CO", "eV": {"ωB97M-V": 0.45, "PBE0-D3(BJ)": 0.43, "r²SCAN-D4": 0.29, "B2GP-PLYP-D3(BJ)": 0.46}, "agreement": "They agree on its sign, and span 0.17 eV (38% of ωB97M-V's).", "of_which_eV": {"zero-point": -0.14, "spin–orbit": 0.0}, "dissociation_energy_of_Mo(CO)4(CNMe)⁻_into_these_in_ωB97M-V_eV": 1.72}, {"ion pair": "e⁻ + Mo(CO)4(CNMe) → Mo(CO)3(CNMe)⁻ + CO⁺ + e⁻", "eV": {"ωB97M-V": 14.66, "PBE0-D3(BJ)": 14.41, "r²SCAN-D4": 14.13, "B2GP-PLYP-D3(BJ)": 14.49}, "agreement": "They agree on its sign, and span 0.53 eV (4% of ωB97M-V's).", "of_which_eV": {"zero-point": -0.14, "spin–orbit": 0.0}}]}, {"parts": [{"species": "Mo(CO)4", "name": "tetracarbonylmolybdenum", "spins": {"Mo(CO)4": "singlet"}, "notes": ["Its ions weren't calculated here."]}, {"species": "CNMe", "name": "methyl isocyanide", "spins": {"CNMe": "singlet", "CNMe⁺": "doublet", "CNMe⁻": "doublet"}, "in_ωB97M-V_eV": {"adiabatic ionisation energy": 11.43, "adiabatic electron affinity, to CNMe⁻ (as loosely held pieces)": -0.23}, "notes": ["CNMe⁻ has 1 stretched or broken N–C bond (3.40 Å). Without the long bond, its pieces are CN (Hirshfeld charge -0.92) and CH3 (Hirshfeld charge -0.08).", "In the search's def2-SVP, the lowest form with the neutral's bonds is a doublet 0.9 eV higher, which may not be a minimum."]}], "thresholds": [{"bond dissociation energy at 0 K": "Mo(CO)4(CNMe) → Mo(CO)4 + CNMe", "eV": {"ωB97M-V": 1.7, "PBE0-D3(BJ)": 1.88, "r²SCAN-D4": 1.89, "B2GP-PLYP-D3(BJ)": 1.93}, "agreement": "They agree on its sign, and span 0.23 eV (14% of ωB97M-V's).", "of_which_eV": {"zero-point": -0.06, "spin–orbit": 0.0}}, {"dissociative ionisation": "e⁻ + Mo(CO)4(CNMe) → Mo(CO)4 + CNMe⁺ + 2 e⁻", "eV": {"ωB97M-V": 13.13, "PBE0-D3(BJ)": 13.06, "r²SCAN-D4": 12.96, "B2GP-PLYP-D3(BJ)": 13.2}, "agreement": "They agree on its sign, and span 0.24 eV (2% of ωB97M-V's).", "of_which_eV": {"zero-point": -0.06, "spin–orbit": 0.0}, "dissociation_energy_of_Mo(CO)4(CNMe)⁺_into_these_in_ωB97M-V_eV": 6.11}, {"dissociative attachment": "e⁻ + Mo(CO)4(CNMe) → Mo(CO)4 + CNMe⁻ (as loosely held pieces)", "eV": {"ωB97M-V": 1.93, "PBE0-D3(BJ)": 2.2, "r²SCAN-D4": 1.99, "B2GP-PLYP-D3(BJ)": 2.1}, "agreement": "They agree on its sign, and span 0.27 eV (14% of ωB97M-V's).", "of_which_eV": {"zero-point": -0.32, "spin–orbit": 0.0}, "dissociation_energy_of_Mo(CO)4(CNMe)⁻_into_these_in_ωB97M-V_eV": 3.2}]}], "notes": ["Some or all of the channels that give an ion of Mo(CO)4 are missing here, and they may need much less than those given."]}, "structures": [{"species": "Mo(CO)4(CNMe)", "spin": "singlet", "in_ωB97X-D3(BJ)": {"parts": [{"part": "Mo", "count": 1, "Hirshfeld_charge_e": 0.26}, {"part": "CO", "count": 2, "distances_Å": {"Mo–C": 2.049}, "Hirshfeld_charge_e": -0.07}, {"part": "CO", "count": 1, "distances_Å": {"Mo–C": 2.02}, "Hirshfeld_charge_e": -0.1}, {"part": "CO", "count": 1, "distances_Å": {"Mo–C": 1.928}, "Hirshfeld_charge_e": -0.16}, {"part": "CNMe", "count": 1, "distances_Å": {"Mo–C": 2.136}, "Hirshfeld_charge_e": 0.14}], "angles_degrees": {"C–Mo–C": [88, 89, 90, 91, 92, 176, 179]}, "zero_point_energy_eV": 2.214, "atoms_Å": "Mo 0.000 0.000 0.000; C 0.541 1.361 -1.433; O 0.925 2.111 -2.207; C -0.394 -1.371 1.470; O -0.529 -2.140 2.306; C 0.088 1.456 1.397; O 0.188 2.273 2.197; C 1.876 -0.343 0.280; O 3.001 -0.556 0.440; C -0.127 -1.537 -1.478; N -0.137 -2.388 -2.270; C -0.102 -3.438 -3.225; H 0.917 -3.846 -3.282; H -0.394 -3.051 -4.212; H -0.797 -4.235 -2.925"}}, {"species": "Mo(CO)4(CNMe)⁺", "spin": "doublet", "⟨S²⟩_in_ωB97M-V": 0.76, "spins_relaxed": ["doublet", "quartet"], "starts_relaxed": {"by the learned potential": 56, "by DFT": 4}, "in_ωB97X-D3(BJ)": {"parts": [{"part": "Mo", "count": 1, "Hirshfeld_charge_e": 0.44, "Hirshfeld_spin": 0.73}, {"part": "CO", "count": 2, "distances_Å": {"Mo–C": 2.072}, "Hirshfeld_charge_e": 0.04, "Hirshfeld_spin": 0.0}, {"part": "CO", "count": 1, "distances_Å": {"Mo–C": 2.114}, "Hirshfeld_charge_e": 0.1, "Hirshfeld_spin": 0.09}, {"part": "CO", "count": 1, "distances_Å": {"Mo–C": 2.005}, "Hirshfeld_charge_e": 0.07, "Hirshfeld_spin": 0.12}, {"part": "CNMe", "count": 1, "distances_Å": {"Mo–C": 2.173}, "Hirshfeld_charge_e": 0.3, "Hirshfeld_spin": 0.06}], "angles_degrees": {"C–Mo–C": [88, 89, 90, 92, 93, 178, 179]}, "zero_point_energy_eV": 2.187, "atoms_Å": "Mo 0.000 0.000 0.000; C 0.477 1.347 -1.501; O 0.780 2.066 -2.322; C -0.505 -1.389 1.465; O -0.749 -2.153 2.264; C 0.063 1.515 1.474; O 0.134 2.312 2.270; C 1.965 -0.296 0.272; O 3.078 -0.465 0.410; C -0.108 -1.564 -1.505; N -0.137 -2.399 -2.298; C -0.171 -3.435 -3.284; H 0.836 -3.866 -3.372; H -0.479 -3.002 -4.245; H -0.884 -4.207 -2.966"}}, {"species": "Mo(CO)4(CNMe)⁻", "spin": "doublet", "⟨S²⟩_in_ωB97M-V": 0.77, "spins_relaxed": ["doublet", "quartet"], "starts_relaxed": {"by the learned potential": 28, "by DFT": 3}, "in_ωB97X-D3(BJ)": {"parts": [{"part": "Mo", "count": 1, "Hirshfeld_charge_e": 0.13, "Hirshfeld_spin": 0.31}, {"part": "CO", "count": 2, "distances_Å": {"Mo–C": 2.03}, "Hirshfeld_charge_e": -0.21, "Hirshfeld_spin": 0.14}, {"part": "CO", "count": 1, "distances_Å": {"Mo–C": 2.022}, "Hirshfeld_charge_e": -0.25, "Hirshfeld_spin": 0.19}, {"part": "CO", "count": 1, "distances_Å": {"Mo–C": 1.932}, "Hirshfeld_charge_e": -0.27, "Hirshfeld_spin": -0.04}, {"part": "CNMe", "count": 1, "distances_Å": {"Mo–C": 2.05}, "Hirshfeld_charge_e": -0.2, "Hirshfeld_spin": 0.27}], "angles_degrees": {"C–Mo–C": [89, 90, 91, 92, 94, 96, 171, 175]}, "zero_point_energy_eV": 2.163, "atoms_Å": "Mo 0.000 0.000 0.000; C 0.388 1.358 -1.459; O 0.643 2.120 -2.293; C -0.551 -1.343 1.420; O -0.832 -2.120 2.231; C 0.222 1.430 1.413; O 0.371 2.246 2.226; C 1.849 -0.552 0.085; O 2.966 -0.890 0.131; C -0.548 -1.349 -1.444; N -0.832 -2.156 -2.293; C -0.072 -3.167 -2.986; H 0.978 -3.186 -2.644; H -0.090 -2.972 -4.070; H -0.522 -4.158 -2.814"}}], "notes_on_the_results": {"doubts": ["ωB97M-V lies 0.59 eV outside the other functionals' range for e⁻ + Mo(CO)4(CNMe) → Mo(CO)3(CNMe)⁺ + CO + 2 e⁻ (and over 0.3 eV for the adiabatic ionisation energy), so the main value is unsure. In smaller compounds of transition metals where it did so, CCSD(T) usually lay towards the others."]}, "run_times": ["ωB97X-D3(BJ) relaxations of a neutral species, with its vibrations, and its single points in four functionals and with spin–orbit coupling, and its ions at that structure, its Hartree–Fock orbitals and its dipole in small fields, in PySCF (15 atoms): 1,351 s on 16 vCPUs (AMD EPYC).", "search over the ions' shapes, conformers and spins, with the learned potential OrbMol-v2, 3 runs (6 to 15 atoms): 18 to 135 s each on 4 vCPUs (AMD EPYC, Intel Xeon).", "ωB97X-D3(BJ) relaxations of a cation, with its vibrations, and its single points in four functionals and with spin–orbit coupling, in PySCF (15 atoms): 1,250 s on 16 vCPUs (AMD EPYC).", "ωB97X-D3(BJ) relaxations of an anion, with its vibrations, and its single points in four functionals and with spin–orbit coupling, in PySCF (15 atoms): 2,003 s on 16 vCPUs (AMD EPYC).", "search over shapes, conformers and spins, with the learned potential OrbMol-v2 (13 atoms): 53 s on 4 vCPUs (Intel Xeon).", "ωB97X-D3(BJ) relaxations of a neutral species, with its vibrations, and its single points in four functionals and with spin–orbit coupling, and its ions at that structure, its Hartree–Fock orbitals and its dipole in small fields, in PySCF (13 atoms): 1,794 s on 8 vCPUs (AMD EPYC).", "ωB97X-D3(BJ) relaxations of a cation, with its vibrations, and its single points in four functionals and with spin–orbit coupling, in PySCF (13 atoms): 1,519 s on 8 vCPUs (AMD EPYC).", "ωB97X-D3(BJ) relaxations of an anion, with its vibrations, and its single points in four functionals and with spin–orbit coupling, in PySCF (13 atoms): 4,134 s on 8 vCPUs (Intel Xeon).", "ωB97X-D3(BJ) relaxations of a neutral species, with its vibrations, and its single points in four functionals and with spin–orbit coupling, and its ions at that structure, its Hartree–Fock orbitals and its dipole in small fields, in PySCF, 2 runs (2 to 6 atoms): 21 to 98 s each on 4 vCPUs (AMD EPYC).", "ωB97X-D3(BJ) relaxations of a cation, with its vibrations, and its single points in four functionals and with spin–orbit coupling, in PySCF, 2 runs (2 to 6 atoms): 26 to 166 s each on 4 vCPUs (AMD EPYC).", "ωB97X-D3(BJ) relaxations of an anion, in PySCF (2 atoms): 14 s on 4 vCPUs (AMD EPYC).", "ωB97X-D3(BJ) relaxations of a neutral species, with its vibrations, and its single points in four functionals and with spin–orbit coupling, in PySCF (9 atoms): 640 s on 8 vCPUs (AMD EPYC).", "ωB97X-D3(BJ) relaxations of an anion, with its vibrations, and its single points in four functionals and with spin–orbit coupling, in PySCF (6 atoms): 338 s on 4 vCPUs (AMD EPYC)."]}